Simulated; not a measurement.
{"formula": "NdHo3S6", "space_group": "P2_1/m", "property": "band gap under pressure", "method": {"name": "r²SCAN, from cells of slightly less and more volume with the shape and atoms relaxed, at 0 K", "program": "our DFT code", "known_error": "In our tests of r²SCAN on nine mostly stiff crystals without moments, the gap's dE/d ln V was on average 1.0 eV from the measured one and its dE/dP 7 meV per GPa, though a soft crystal's error per GPa can be many times that; none of those tests used our PAW files with 4f in the core."}, "notes": ["With 4f held in the core, the band edges are those of the other electrons, and the real crystal may have a 4f level between them.", "The remaining notes are on the crystal's structure and ground state.", "Nd and Ho are calculated as trivalent, with their 4f electrons held in the core, so those moments and levels are left out. Their PAW files are pslibrary's, regenerated with an added f projector that was set by agreement with VASP.", "The gap in r²SCAN is typically 20 to 30% too narrow, by our tests."], "values": {"gap_slope_with_pressure_meV_per_GPa": -37.2, "gap_slope_with_log_volume_eV": 2.92, "least_direct_gap_slope_with_log_volume_eV": 2.92, "hydrostatic_bulk_modulus_GPa": 78.5}, "structure": {"cell": {"a": 11.026, "b": 3.967, "c": 11.301, "beta": 108.79}, "sites": [["Nd", "2e", 0.0488, 0.25, 0.1946], ["Ho", "2e", 0.1614, 0.25, 0.5866], ["Ho", "2e", 0.4405, 0.25, 0.3326], ["Ho", "2e", 0.6802, 0.25, 0.0021], ["S", "2e", 0.1178, 0.25, 0.9633], ["S", "2e", 0.3949, 0.25, 0.5589], ["S", "2e", 0.4777, 0.25, 0.1118], ["S", "2e", 0.7354, 0.25, 0.7724], ["S", "2e", 0.8036, 0.25, 0.2513], ["S", "2e", 0.918, 0.25, 0.5938]], "relaxed_in": "r²SCAN", "starting_structure": "a calculated one from the Materials Project"}, "ground_state": {"method": "r²SCAN", "program": "our DFT code", "energy_above_hull_meV_per_atom": 0, "band_gap_eV": 1.33, "magnetic_order_without_4f_moments": "none"}, "notes_on_the_results": {"notes": ["With 2% less and more volume (steps of 0.02 in ln V), and the shape and atoms relaxed, the pressure changes by +1.64 and −1.50 GPa, which is a bulk modulus of 78.5 GPa. Each 1% of volume changes a by 0.37%, b by 0.36% and c by 0.26%, and the angles too.", "The r²SCAN gap changes by −60 meV when squeezed and by +57 meV when stretched, so dE/d ln V is 2.92 eV and dE/dP is −37.2 meV per GPa.", "The gap stays direct, so the least direct gap has nearly the same slope."]}, "run_times": {"this_property": ["Our DFT code, r²SCAN relaxation in a fixed cell, 7 runs (20 atoms, 90 k-points): from 23 s (3 steps) to 47 s (5 steps) on 16 vCPUs (AMD EPYC), summing to 3.7 min.", "Our DFT code, r²SCAN single point with band energies, 3 runs (20 atoms, bands at 32 k-points): from 9 s (20 k-points) to 13 s (24 k-points) on 16 vCPUs (AMD EPYC), summing to 33 s.", "Together these used 68 vCPU-minutes."]}}